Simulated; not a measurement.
{"material": "amorphous Si₈₅Sr₁₅ oxynitride with 52% N", "nominal_atomic_percent": {"N": 30.93, "O": 28.55, "Si": 34.44, "Sr": 6.08}, "how_its_cells_were_made": "The learned potential PET-MAD-S 1.6 cooled 6 melts of about 99 atoms (starting temperature 3800 to 4200 K) at 84 to 93 K/ps, with its pressure corrected to DFT's, to 45% of their starting temperature, and then to 300 K in a few ps. VASP, in r²SCAN+rVV10 without spin, then relaxed each glass's atoms and volume at 0 K. Springs kept the hot anions from pairing. So fast a quench leaves more disorder than a real glass has, and the composition may really crystallise or unmix.", "cell": "Number 5 of 6. One cell's values scatter about the glass's.", "atoms_in_the_cell": {"N": 30, "O": 27, "Si": 33, "Sr": 6}, "structure": {"method": "A learned potential's quench, last relaxed in r²SCAN+rVV10 by our DFT code.", "cubic_cell_side_angstrom": 10.693, "positions_angstrom": {"N": [[6.35, 1.48, 6.62], [4.4, 1.77, 0.21], [1.92, 8.81, 4.52], [8.72, 2.49, 7.25], [2.19, 2.84, 3.32], [9.94, 2.96, 3.48], [6.45, 9.34, 6.89], [0.6, 5.92, 8.24], [4.52, 8.23, 8.63], [6.46, 6.22, 8.57], [2.68, 10.28, 9.82], [4.51, 9.66, 0.67], [4.34, 7.81, 5.55], [0.82, 5.31, 3.44], [0.82, 2.77, 0.82], [2.31, 6.43, 6.07], [6.8, 6.81, 5.63], [9.84, 2.08, 9.37], [3.75, 5.23, 4.07], [8.86, 4.76, 8.8], [7.13, 2.8, 9.88], [6.87, 9.21, 9.86], [0.02, 4.55, 6.12], [7.27, 8.09, 1.37], [4.73, 5.26, 6.7], [5.24, 7.05, 0.26], [4.71, 3.01, 8.49], [5.11, 0.24, 8.71], [9.74, 9.45, 0.52], [2.07, 8.93, 7.32]], "O": [[8.37, 0.06, 5.44], [3.95, 7.74, 2.79], [7.27, 3.26, 2.22], [7.42, 0.99, 3.26], [9.28, 8.12, 5.09], [9.04, 3.77, 0.57], [3.73, 10.49, 3.46], [2.04, 9.05, 1.86], [8.94, 6.47, 6.94], [7.61, 3.03, 4.7], [2.4, 7.88, 10.15], [3.48, 1.37, 6.77], [0.49, 0.65, 2.51], [7.08, 4.3, 6.78], [9.13, 9.87, 3.05], [7.53, 5.55, 0.38], [8.98, 5.57, 4.35], [3.83, 5.5, 9.18], [5.83, 5.91, 2.56], [6.62, 9.22, 4.24], [8.81, 7.37, 9.75], [2.43, 4.07, 7.46], [5.62, 4.03, 0.54], [0.31, 0.67, 7.29], [9.12, 1.32, 1.25], [8.53, 10.65, 7.94], [3.05, 5.31, 1.8]], "Si": [[7.94, 6.02, 9.44], [8.5, 6.76, 5.37], [8.48, 3.1, 8.87], [3.88, 6.1, 5.51], [8.24, 2.5, 3.3], [9.9, 5.27, 7.53], [3.96, 4.41, 7.93], [5.39, 2.86, 10.09], [6.52, 6.56, 1.27], [10.32, 4.53, 4.35], [9.64, 1.2, 7.89], [7.38, 0.07, 6.73], [5.98, 8.34, 5.52], [6.35, 5.71, 6.89], [2.6, 8.15, 5.92], [9.96, 2.45, 0.34], [7.4, 2.81, 6.26], [4.86, 1.5, 7.53], [5.86, 8.68, 0.45], [1.42, 5.3, 6.9], [3.03, 9.07, 3.27], [0.76, 2.36, 2.49], [9.85, 10.62, 1.74], [7.35, 3.75, 0.66], [4.19, 6.13, 2.69], [4.96, 6.71, 9.32], [2.31, 4.55, 3.25], [8.35, 8.67, 0.05], [2.87, 8.84, 8.75], [2.82, 9.15, 0.46], [7.85, 10.27, 3.97], [4.28, 0.28, 10.22], [5.82, 9.38, 8.48]], "Sr": [[1.85, 1.83, 8.9], [10.25, 8.65, 7.47], [4.67, 1.89, 2.71], [1.45, 5.45, 10.59], [1.87, 0.7, 5.16], [0.02, 7.77, 3.21]]}}, "density": {"method": "The volume that VASP's r²SCAN+rVV10 gave after the learned potential's quench.", "known_error": "It was 4% from the measured density (root mean square) in 45 oxide glasses and dense films.", "g_per_cm3": 3.13}, "thermal_conductivity": {"method": "Calculated by the harmonic theory of Allen and Feldman, in r²SCAN+rVV10 without spin, by our plane-wave PAW DFT code. That relaxed the cell's atoms again at its volume, to 0.003 eV/Å, and found its force constants by perturbation theory, at 500 eV and Γ. They were interpolated to 4×4×4 wavevectors, with the long-ranged forces of the Born charges. A mode's diffusivity sums its couplings to the others by the heat flux, and we gave that sum's delta function a Gaussian's standard deviation of 1.7 meV, which is four spacings of the lower half of the modes. The modes have Bose–Einstein statistics, and the structure is frozen at every temperature. Anharmonicity, the long free paths of sound waves, any electrons' heat and a film's interfaces are left out.", "known_error": "It usually reads low, and it failed its check on films. For about 55 bulk oxide glasses at room temperature, it gave a median 0.8 of the measured value, and 0.65 to 1.1 for eight in ten. About a quarter of those were measured as diffusivities, which we multiplied by our own heat capacities. For 19 oxide and nitride films the median was 0.8 too, but that range was 0.5 to 1.6, and it predicted the changes between one laboratory's films no better than assuming none. In–Zn and In–Ga–Zn oxides read 0.45 to 0.75, and no oxide of Hf or Zr could be checked. Other temperatures are nearly unchecked, and the cold values can be much lower still, as Si₃N₄'s was at 100 K.", "at_300_k_w_per_m_k": 0.803, "along_x_y_and_z_at_300_k_w_per_m_k": [0.683, 0.863, 0.862], "by_temperature_w_per_m_k": {"100 K": 0.342, "150 K": 0.51, "200 K": 0.635, "250 K": 0.73, "300 K": 0.803, "400 K": 0.904, "500 K": 0.967, "600 K": 1.01}}, "dielectric_response": {"method": "Perturbation theory in r²SCAN+rVV10 by our DFT code, on a shifted 2×2×2 mesh, with the ions' part from the harmonic modes at Γ. One soft mode can dominate that part in a cell.", "known_error": "These weren't themselves checked against measurements. In 356 oxide cells both constants were a median 2% above those of a method in VASP, whose static constant erred by about 25% against measured oxides. That one was 1.6 to 1.8 times too high for five of nine films with much La or Zr, and only 0.4 to 0.6 of the four highest measured constants, those of Nb₂O₅, SrTa₂O₆, LaLuO₃ and a bismuth borate.", "electronic_dielectric_constant": 3.22, "static_dielectric_constant": 8.27, "mean_born_charges_e": {"N": -2.21, "O": -1.89, "Si": 3.09, "Sr": 2.55}}, "run_times": ["r²SCAN+rVV10 relaxation, perturbation theory with a field and Allen–Feldman sums in our DFT code (96 atoms): 350 s on 16 vCPUs (AMD EPYC)."]}